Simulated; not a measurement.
{"material": "amorphous As₄₀Ge₁₈Se₄₂", "nominal_atomic_percent": {"As": 40.0, "Ge": 18.0, "Se": 42.0}, "how_its_cells_were_made": "A learned potential (a NEP) cooled 6 melts of about 100 atoms (starting temperature 1200 K) at 0.7 K/ps, under 0.3 GPa, and another, PET-MAD, annealed them. VASP, in r²SCAN+rVV10 without spin, then relaxed each glass's atoms and volume at 0 K. The melts were cooled under a load, which was chosen to bring six trial glasses near their measured densities. So fast a quench leaves more disorder than a real glass has, and the composition may really crystallise or unmix.", "cell": "Number 5 of 6. One cell's values scatter about the glass's.", "atoms_in_the_cell": {"As": 40, "Ge": 18, "Se": 42}, "structure": {"method": "A learned potential's quench, last relaxed in r²SCAN+rVV10 by our DFT code.", "cubic_cell_side_angstrom": 14.18, "positions_angstrom": {"As": [[8.58, 4.17, 11.13], [7.52, 11.41, 10.58], [4.27, 10.47, 6.87], [7.46, 8.22, 3.11], [2.52, 14.17, 2.82], [5.34, 8.51, 5.8], [9.81, 0.92, 7.17], [7.32, 6.01, 12.22], [1.56, 13.58, 7.34], [3.46, 12.62, 13.91], [12.54, 12.46, 5.5], [9.1, 10.21, 13.8], [9.26, 10.5, 5.09], [0.44, 12.87, 2.94], [5.57, 4.35, 5.83], [0.03, 0.54, 8.92], [9.83, 11.02, 7.46], [7.85, 8.49, 5.58], [0.79, 3.86, 8.77], [1.28, 11.44, 14.02], [7.63, 10.32, 8.38], [6.1, 4.53, 2.27], [5.58, 12.74, 9.82], [10.13, 2.37, 13.91], [13.9, 4.85, 6.03], [13.41, 0.3, 4.43], [5.18, 9.19, 3.44], [6.14, 12.02, 7.46], [3.05, 5.95, 4.43], [12.75, 5.57, 0.71], [0.35, 11.58, 6.59], [3.63, 12.04, 2.18], [2.46, 0.59, 0.41], [13.86, 7.16, 6.88], [10.43, 10.42, 1.72], [4.23, 3.84, 3.81], [8.47, 7.82, 11.01], [10.72, 4.36, 12.42], [5.94, 12.74, 2.7], [0.9, 5.19, 13.91]], "Ge": [[13.35, 4.97, 10.28], [11.58, 4.25, 5.62], [6.18, 0.37, 1.07], [0.72, 5.4, 3.85], [7.78, 0.74, 11.93], [3.42, 8.85, 13.2], [4.19, 4.62, 9.02], [11.32, 13.14, 7.55], [12.64, 3.5, 2.0], [9.76, 7.96, 13.09], [4.89, 8.1, 10.11], [11.47, 7.7, 6.53], [6.59, 9.32, 11.42], [3.78, 7.36, 2.51], [1.78, 2.96, 10.94], [12.02, 6.92, 12.39], [7.52, 1.17, 4.31], [12.15, 11.81, 13.89]], "Se": [[13.54, 6.88, 2.59], [10.04, 5.76, 6.61], [3.72, 6.96, 11.82], [0.67, 8.29, 5.11], [7.18, 2.91, 12.67], [2.18, 5.81, 8.57], [12.26, 1.63, 0.58], [4.09, 3.49, 11.1], [7.46, 5.92, 3.76], [11.71, 6.65, 9.89], [2.19, 8.43, 1.02], [0.65, 3.17, 2.83], [10.85, 12.78, 1.47], [10.64, 11.11, 12.18], [5.43, 0.08, 4.5], [10.16, 0.71, 12.15], [7.66, 3.14, 5.59], [7.09, 0.46, 9.65], [3.34, 9.37, 8.8], [11.05, 9.01, 4.55], [0.66, 6.2, 11.76], [6.85, 13.27, 13.33], [0.86, 2.92, 13.13], [1.63, 11.46, 4.56], [10.75, 3.76, 3.44], [8.54, 6.22, 0.12], [1.08, 1.09, 5.73], [13.96, 13.02, 12.97], [12.07, 3.1, 10.89], [4.49, 1.93, 0.48], [8.03, 1.55, 2.01], [12.66, 9.84, 0.96], [11.82, 2.24, 6.95], [4.87, 6.01, 0.92], [1.72, 0.55, 10.64], [12.54, 13.0, 9.59], [4.45, 2.9, 7.42], [1.81, 10.15, 12.05], [9.47, 14.15, 4.97], [5.61, 9.72, 13.59], [11.14, 9.26, 8.37], [5.96, 6.25, 8.97]]}}, "density": {"method": "The volume that VASP's r²SCAN+rVV10 gave after the learned potential's quench.", "known_error": "It was about 4% under the measured density in 32 chalcogenide glasses and films.", "g_per_cm3": 4.44}, "thermal_conductivity": {"method": "Calculated by the harmonic theory of Allen and Feldman, in r²SCAN+rVV10 without spin, by our plane-wave PAW DFT code. That relaxed the cell's atoms again at its volume, to 0.003 eV/Å, and found its force constants by perturbation theory, at 300 eV and Γ. They were interpolated to 4×4×4 wavevectors, with the long-ranged forces of the Born charges. A mode's diffusivity sums its couplings to the others by the heat flux, and we gave that sum's delta function a Gaussian's standard deviation of 0.43 meV, which is four spacings of the lower half of the modes. The modes have Bose–Einstein statistics, and the structure is frozen at every temperature. Anharmonicity, the long free paths of sound waves, any electrons' heat and a film's interfaces are left out.", "known_error": "It usually reads low, and it failed its check on changes. For about 35 chalcogenide glasses and films at room temperature, it gave a median of about 0.75 of the measured value, and 0.6 to 1.15 for eight in ten. Most bulk selenides read about 0.7, as did Ge₂Sb₂Te₅, the best-measured film, while one laboratory's films and two Te-rich glasses mostly read high. It followed the changes among bulk Ge–Ga–Se glasses, but among like tellurides it did worse than assuming none. Other temperatures are unchecked, and many such glasses soften or crystallise below 600 K.", "cautions": ["Some of these results are doubtful; see the notes after them."], "at_300_k_w_per_m_k": 0.152, "along_x_y_and_z_at_300_k_w_per_m_k": [0.161, 0.148, 0.149], "by_temperature_w_per_m_k": {"100 K": 0.136, "150 K": 0.145, "200 K": 0.149, "250 K": 0.151, "300 K": 0.152, "400 K": 0.154, "500 K": 0.154, "600 K": 0.155}, "notes_on_the_results": {"cautions": ["In this cell, some interpolated modes away from Γ are imaginary, and are left out."]}}, "dielectric_response": {"method": "Perturbation theory in r²SCAN+rVV10 by our DFT code, on one shifted k-point, with the ions' part from the harmonic modes at Γ. One soft mode can dominate that part in a cell.", "known_error": "These weren't checked against measurements, and defect levels in a quenched cell's gap can inflate them. In 99 chalcogenide cells the electronic constant was a median 6% above that of a method in VASP, and the static one 9%. In this cell, the program warned that the k-points may be too few for this response.", "electronic_dielectric_constant": 8.92, "static_dielectric_constant": 12.0, "mean_born_charges_e": {"As": 0.41, "Ge": 2.25, "Se": -1.35}}, "run_times": ["r²SCAN+rVV10 relaxation, perturbation theory with a field and Allen–Feldman sums in our DFT code (100 atoms): 1,175 s on 16 vCPUs (AMD EPYC)."]}